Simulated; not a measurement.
{"formula": "Al(OH)3", "space_group": "P2_1/c", "property": "effective masses", "method": {"name": "r²SCAN+rVV10 without spin–orbit coupling or phonons, as the bare bands' conductivity masses, averaged over each edge's carriers at 300 K", "program": "The DFT code and BoltzTraP2 26.3.1", "known_error": "We have no test on bands as narrow as its holes', whose masses depend strongly on the functional, and whose real carriers often hop as small polarons, while in our tests the electrons' masses of 12 semiconductors were 8% off HSE06's."}, "notes": ["The layers lie in the ab plane.", "A carrier's mass is the harmonic mean over directions.", "The distance to the next band is the least at one k-point, among the states within 0.1 eV of the edge.", "Coordinates of k are in the reciprocal axes of the conventional cell.", "The remaining notes are on the crystal's structure and ground state.", "A real form can lie above another if it is made at high pressure or temperature. DFT can also misrank two forms, as r²SCAN puts rutile above anatase, and hcp Co above bcc.", "The gap in r²SCAN+rVV10 is typically 20 to 30% too narrow, by our tests."], "caution": "Some of these results are doubtful; see the notes after them.", "values": {"electron_mass_mₑ": 0.47, "electron_mass_within_layers_mₑ": 0.47, "electron_density_of_states_mass_mₑ": 0.46, "effective_density_of_conduction_states_at_300_K_per_cm3": 7.9e+18, "conduction_bottom_at": "Γ", "distance_to_the_next_conduction_band_eV": 1.6, "hole_mass_mₑ": 12, "hole_masses_by_direction_mₑ": {"at 13° from the normal to the bc plane": 11, "along b": 12, "at 13° from c": 14}, "hole_mass_within_layers_mₑ": 12, "hole_density_of_states_mass_mₑ": 13, "effective_density_of_valence_states_at_300_K_per_cm3": 1.2e+21, "valence_top_at": "near k = (0.01, 0.02, 0.29)", "distance_to_the_next_valence_band_eV": 0.0}, "structure": {"cell": {"a": 5.026, "b": 8.605, "c": 10.503, "beta": 118.28}, "sites": [["Al", "4e", 0.0298, 0.1653, 0.5035], ["Al", "4e", 0.4635, 0.6678, 0.4966], ["O", "4e", 0.1627, 0.6929, 0.8826], ["O", "4e", 0.2453, 0.1765, 0.3954], ["O", "4e", 0.2436, 0.5097, 0.1131], ["O", "4e", 0.2535, 0.6721, 0.6087], ["O", "4e", 0.2603, 0.0114, 0.8877], ["O", "4e", 0.3389, 0.1913, 0.1178], ["H", "4e", 0.0263, 0.7319, 0.7862], ["H", "4e", 0.0593, 0.0395, 0.8708], ["H", "4e", 0.2579, 0.5057, 0.2091], ["H", "4e", 0.2935, 0.0957, 0.1509], ["H", "4e", 0.3333, 0.0802, 0.3849], ["H", "4e", 0.386, 0.7044, 0.7084]], "relaxed_in": "r²SCAN+rVV10", "starting_structure": "a measured one from the Crystallography Open Database"}, "ground_state": {"method": "r²SCAN+rVV10", "program": "dft", "energy_above_hull_meV_per_atom": 12, "magnetic_order": "none"}, "notes_on_the_results": {"notes": ["A check of the slopes at some points suggests that the interpolation makes the holes about 12% too heavy.", "The remaining notes are on the crystal's structure and ground state.", "The crystal lies 12 meV per atom above another structure of this formula, one from the Materials Project in space group P2_12_12_1."]}, "run_times": {"this_property": ["r²SCAN+rVV10 single point with band energies, 6 runs (56 atoms, 24 k-points): from 8 s (bands at 1 k-point) to 40 s (bands at 320 k-points) on 16 vCPUs (AMD EPYC), summing to 2.2 min.", "BoltzTraP2, band interpolation and Boltzmann transport (56 atoms, 11 bands, 473 irreducible k-points): 7 s on 4 vCPUs (AMD EPYC).", "Together these used 36 vCPU-minutes."]}}